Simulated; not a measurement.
{"formula": "CdCr4Se8", "space_group": "F-43m", "property": "Bader charges", "method": {"name": "r²SCAN, with Bader's analysis of the density", "program": "our DFT code", "known_error": "In our tests on over 100 crystals, our DFT code's and VASP's mean charges of an element differed by 0.01 e in the median, and by about 0.3 e at most, in perchlorates, where our DFT code's match a calculation with all the electrons."}, "notes": ["A Bader charge is not an oxidation state: in a salt it's usually smaller, and in an alloy it also counts how the atoms share the space.", "Our own script averages the atoms' charges, and gives any maximum of the density on a bond between two like atoms of a non-metal or metalloid to those atoms.", "Electrons between the atoms, as in an electride, count as an atom's unless the density has a maximum there.", "The remaining notes are on the crystal's structure and ground state.", "Without a U, r²SCAN can turn an insulating sulfide or selenide with moments into a metal, as r²SCAN did GaV₄S₈ in our tests, though most such metals had no gap in HSE06 either.", "r²SCAN can give a metal moments that are too large, or that the real one lacks, and can choose the wrong order."], "structure": {"cell": {"a": 10.527}, "sites": [["Cd", "4a", 0, 0, 0], ["Cr", "16e", 0.382, 0.382, 0.382], ["Se", "16e", 0.14, 0.14, 0.14], ["Se", "16e", 0.6194, 0.6194, 0.6194]], "relaxed_in": "r²SCAN", "starting_structure": "a calculated one from the Alexandria database"}, "values": {"mean_charges_e": {"Cd": 0.78, "Cr": 1.24, "Se": -0.72}, "mean_basin_volumes_Å3": {"Cd": 20.8, "Cr": 10.7, "Se": 28.5}}, "ground_state": {"method": "r²SCAN", "program": "our DFT code", "energy_above_hull_meV_per_atom": 43, "magnetic_order": "ferromagnetic"}, "run_times": {"this_property": ["Our DFT code, r²SCAN single point with Bader charges (13 atoms, 7×7×7 k-mesh, spin-polarised): 2.4 min on 4 vCPUs (Intel Xeon)."]}}